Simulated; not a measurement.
{"formula": "SrTa2O6", "space_group": "Pnma", "property": "the gap in a hybrid made for molecules, with unscreened exchange at long range", "method": {"name": "a long-range corrected hybrid, starting from the crystal as relaxed in r²SCAN", "program": "dft", "settings": {"hybrid": "CAM-B3LYP"}, "run_in": "CAM-B3LYP", "as_run": ["The DFT code calculated the crystal as relaxed in r²SCAN, with no atom moved, in CAM-B3LYP, which has 19% exact exchange at short range and 65% at long range, with parameters fitted to molecules."], "in_general": "CAM-B3LYP (Yanai et al., 2004) and LC-ωPBE (Vydrov and Scuseria, 2006) lack a crystal's screening. Spin–orbit coupling and zero-point motion are left out. Allowing for those, in our tests CAM-B3LYP's gaps were 1 to 3 eV too wide in semiconductors and main-group oxides, and LC-ωPBE's 4 to 5, reaching 5 and 7 with partly filled d shells. CAM-B3LYP was within about 1 eV in alkali halides and alkaline-earth fluorides. The DFT code gives the levels and the moments. Our own scripts find the band edges, taking levels between the k-mesh's points from a like hybrid of shorter range."}, "notes": ["The DFT code calculated the crystal as relaxed in r²SCAN, with no atom moved, in CAM-B3LYP, which has 19% exact exchange at short range and 65% at long range, with parameters fitted to molecules."], "structure": {"cell": {"a": 11.044, "b": 7.638, "c": 5.625}, "sites": [["Sr", "4c", 0.0394, 0.25, 0.0378], ["Ta", "8d", 0.1426, 0.5043, 0.5354], ["O", "4c", 0.1461, 0.25, 0.4695], ["O", "4c", 0.3702, 0.25, 0.1384], ["O", "8d", 0.0242, 0.5337, 0.2819], ["O", "8d", 0.2134, 0.0489, 0.859]], "relaxed_in": "r²SCAN", "starting_structure": "a measured one from the Crystallography Open Database"}, "values": {"band_gap_by_CAM-B3LYP_in_eV": 8.0}, "notes_on_the_results": {"notes": ["Band gap (CAM-B3LYP): 8.00 eV, direct, at Γ. r²SCAN's own gap is 3.83 eV, and direct."]}, "run_times": {"this_calculation": ["CAM-B3LYP single point (36 atoms, 18 k-points): 3.9 min on 16 vCPUs (AMD EPYC).", "The DFT code, double-range-separated hybrid single point with band energies (36 atoms, 18 k-points, bands at 6 k-points): 3.1 min on 16 vCPUs (AMD EPYC).", "Together these used 1.9 vCPU-hours."]}}